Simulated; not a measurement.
{"formula": "RbPb2InCl8", "space_group": "P2/m", "property": "electric field gradients and quadrupole couplings", "method": {"name": "r²SCAN+rVV10", "program": "dft", "known_error": "In our tests on 74 crystals, 83 quadrupole couplings of various elements lay typically 10% from the measured ones, and within 25% four times in five, though small ones can be far off."}, "notes": ["The gradients are for atoms at rest. Vzz is the tensor's principal value of largest size. A coupling is the size of eQVzz/h, for the isotope's tabulated quadrupole moment Q (Stone, IAEA, INDC(NDS)-0833, 2021). A site's number counts its element's sites in the structure's order.", "Spin–orbit coupling is left out, which can move the gradients at and beside Pb and In. In our tests it moved some heavy elements' by next to nothing, and Bi's in Bi₂Se₃ by over half.", "We haven't compared a gradient at Pb with measurement, so the known error doesn't cover it.", "The remaining notes are on the crystal's structure and ground state.", "Without spin–orbit coupling, the gap in r²SCAN+rVV10 of a halide of Tl or Pb is typically about 10% too narrow.", "With spin–orbit coupling a gap in r²SCAN+rVV10 is usually too narrow, so it needn't be nearer the real one than the gap without."], "caution": "Some of these results are doubtful; see the notes after them.", "values": {"sites": {"Rb": {"Vzz_1e21_V_per_m2": 3.84, "asymmetry": 0.31, "isotope": "87Rb", "quadrupole_coupling_size_MHz": 12.4, "highest_NQR_line_MHz": 6.29}, "Pb": {"Vzz_1e21_V_per_m2": -10.8, "asymmetry": 0.99}, "In": {"Vzz_1e21_V_per_m2": 2.68, "asymmetry": 0.29, "isotope": "115In", "quadrupole_coupling_size_MHz": 50.1, "highest_NQR_line_MHz": 8.29}, "Cl1": {"Vzz_1e21_V_per_m2": 7.13, "asymmetry": 0.42, "Vzz_axis": "along b", "isotope": "35Cl", "quadrupole_coupling_size_MHz": 14.1, "highest_NQR_line_MHz": 7.24}, "Cl2": {"Vzz_1e21_V_per_m2": 12.3, "asymmetry": 0.68, "Vzz_axis": "towards a neighbouring In", "isotope": "35Cl", "quadrupole_coupling_size_MHz": 24.4, "highest_NQR_line_MHz": 13.1}, "Cl3": {"Vzz_1e21_V_per_m2": 13.8, "asymmetry": 0.32, "Vzz_axis": "towards a neighbouring In", "isotope": "35Cl", "quadrupole_coupling_size_MHz": 27.3, "highest_NQR_line_MHz": 13.9}}}, "structure": {"cell": {"a": 6.415, "b": 8.796, "c": 6.534, "beta": 90.61}, "sites": [["Rb", "1a", 0, 0, 0], ["Pb", "2l", 0.5, 0.255, 0.5], ["In", "1b", 0, 0.5, 0], ["Cl", "2m", 0.2582, 0, 0.6001], ["Cl", "2n", 0.2178, 0.5, 0.6728], ["Cl", "4o", 0.2411, 0.297, 0.1385]], "relaxed_in": "r²SCAN+rVV10", "starting_structure": "a calculated one from the Alexandria database"}, "ground_state": {"method": "r²SCAN+rVV10", "program": "dft", "energy_above_hull_meV_per_atom": 88, "magnetic_order": "none"}, "notes_on_the_results": {"notes": ["By Löwdin's projections, Cl1's p orbital along the axis of Vzz holds 1.74 electrons, and the two across it 1.89 each on average; Cl2's p orbital along the axis of Vzz holds 1.68 electrons, and the two across it 1.89 each on average; Cl3's p orbital along the axis of Vzz holds 1.67 electrons, and the two across it 1.92 each on average. These counts move charge from anions to cations, so they compare only between sites with like neighbours, and to about 0.03 electron. In our tests such counts followed large changes of a gradient, but not always those of about 10%.", "Where the asymmetry is near 1, Vzz's sign and axis say little."]}, "run_times": {"this_property": ["r²SCAN+rVV10 single point with electric field gradients (12 atoms, 96 k-points): 8 s on 16 vCPUs (Intel Xeon).", "r²SCAN+rVV10 single point (12 atoms, 96 k-points): 19 s on 16 vCPUs (Intel Xeon).", "Together these used 7.2 vCPU-minutes."]}}